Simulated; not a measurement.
{"formula": "BaSr2F7", "space_group": "C2/m", "property": "orbital make-up of the electronic states", "method": {"name": "r²SCAN, with Löwdin's projections of the states", "program": "our DFT code", "known_error": "In our tests on 61 crystals, our DFT code and VASP agreed within 0.05 eV on a centre and 1 point on a share nine times in ten, but another choice of orbitals often changes a share by 10 to 60% of itself, and typically moves a centre by 0.1 eV, or by 0.3 for an early metal's d and 0.7 for a metal's p."}, "notes": ["Our DFT code projects the states on free atoms' orbitals, made orthogonal by Löwdin's method, and our own script averages over energy, so counts and shares are approximate.", "A shell's centre is the mean energy of the middle 80% of its filled states, over all its element's atoms, and its marks are the means around their 10% and 90% points. Its count includes its share of the bonds, so a formally empty shell has one too.", "What a shell has below the lowest energy that is counted, as in the 2s bands of N, O and F, is left out, so its count can be short.", "Energies are from the valence-band top, and states are counted down to −12 eV, or −17 for Ba 5p. A shell may have gaps between its marks, so its centre is a mean and needn't be a level. Weight in a distant band can pull a mark far out, and the centre too.", "The shares of the highest filled and the lowest empty state are means over any states that are degenerate with them. Those within 0.3 eV can differ, since a flatter band nearby can outweigh that state.", "The rest of the states lies in shells that aren't named, such as most elements' outer s, or in no orbital, as between the atoms. Most metals' empty p shells aren't projected on, so their neighbours' counts and shares take in part of that weight.", "The empty d shells of Ba and Sr are projected on for the shares, and not for the counts.", "The d shells of Ba and Sr are wide enough to take in part of the neighbours' states, so their weight in the filled states can be too high.", "These states are calculated without spin–orbit coupling, which would split Ba 5p.", "The remaining notes are on the crystal's structure and ground state.", "Where the moments lie on non-metals, the gap in r²SCAN can be far narrower than a hybrid functional's.", "r²SCAN can choose the wrong magnetic order, or give one to a crystal that really has none."], "caution": "The crystal's structure or ground state is in some doubt; see the notes after the results.", "values": {"filled_shells": {"Ba 5p": {"electrons_per_atom": 5.9, "centre_eV": -8.36, "lower_mark_eV": -8.5, "upper_mark_eV": -6.5}, "F 2p": {"electrons_per_atom": 5.7, "centre_eV": -1.13, "lower_mark_eV": -2.2, "upper_mark_eV": -0.3}}, "shares_within_0.3_eV_of_the_valence_band_top_percent": {"F 2p": 97, "Sr 4d": 1, "the rest": 2}, "shares_within_0.3_eV_of_the_conduction_band_bottom_percent": {"F 2p": 97, "Sr 4d": 1, "the rest": 1}, "shares_of_the_highest_filled_state_percent": {"F 2p": 99, "the rest": 1}, "shares_of_the_lowest_empty_state_percent": {"F 2p": 96, "Sr 4d": 2, "the rest": 2}, "other_spins_edge_below_the_valence_band_top_eV": 0.15, "other_spins_edge_above_the_conduction_band_bottom_eV": 5.71, "top_and_bottom_have_opposite_spins": false}, "structure": {"cell": {"a": 7.273, "b": 4.216, "c": 11.528, "beta": 91.97}, "sites": [["Ba", "2a", 0, 0, 0], ["Sr", "4i", 0.3498, 0, 0.3026], ["F", "2d", 0, 0.5, 0.5], ["F", "4i", 0.0117, 0, 0.2333], ["F", "4i", 0.3075, 0, 0.6391], ["F", "4i", 0.3386, 0, 0.0863]], "relaxed_in": "r²SCAN", "starting_structure": "a calculated one from the Alexandria database"}, "ground_state": {"method": "r²SCAN", "program": "our DFT code", "energy_above_hull_meV_per_atom": 66, "magnetic_order": "ferromagnetic", "kind_of_order_is_decided_in_this_method": false}, "notes_on_the_results": {"notes": ["The highest energy at which Ba 5p holds most of the states is −8.17 eV, and the next band begins 4.15 eV above that.", "The remaining notes are on the crystal's structure and ground state.", "The crystal's relaxation began in space group R-3m with 10 atoms in the primitive cell, and didn't keep that symmetry.", "The magnetic order is undecided, since the lowest states are too close to rank with confidence.", "The gap depends on the order: in r²SCAN and on the same k-points, another state, with opposed spins and no net moment, has a gap that is 0.09 eV wider."]}, "run_times": {"this_property": ["Our DFT code, r²SCAN single point with density of states, 2 runs (20 atoms, 72 k-points, 520-point k-mesh for the density of states, spin-polarised): 80 to 96 s each on 16 vCPUs (AMD EPYC).", "Of these, the runs added for the analysis of the shells (methods run: r²SCAN) used 21 vCPU-minutes.", "Of these, the runs added for the analysis of the band edges (methods run: r²SCAN) used 26 vCPU-minutes.", "A calculation may also rest on runs that weren't added for it."]}}